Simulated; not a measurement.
{"formula": "MnS", "space_group": "Fm-3m", "property": "relaxed structure and ground state", "method": {"name": "PBE", "program": "VASP 6.6.1", "in_general": "The crystal is relaxed with density functional theory in VASP, a plane-wave PAW code, using PBE, a GGA functional, with spin. DFT starts from a learned potential's guess (PET-MAD or PET-OMat) where that lies near the starting structure, and from the starting structure too where the guess goes far. A few collinear magnetic orders are tried wherever a moment survives, and the relaxation keeps the starting symmetry unless such an order lowers it. All this is at 0 K, for perfectly ordered crystals, without zero-point energy, spin–orbit coupling, a Hubbard U or long-range dispersion forces. VASP gives the energies, forces and stresses, and our own optimiser moves the atoms and the cell, with the stress corrected for the finite cutoff."}, "structure": {"cell": {"a": 5.133}, "sites": [["Mn", "4a", 0, 0, 0], ["S", "4b", 0.5, 0.5, 0.5]], "relaxed_in": "PBE", "starting_structure": "a measured one from the Crystallography Open Database", "before_relaxation": {"space_group": "Fm-3m", "cell": {"a": 5.224}, "sites": [["Mn", "4a", 0, 0, 0], ["S", "4b", 0.5, 0.5, 0.5]]}}, "values": {"volume_Å3_per_atom": 16.91, "density_g_per_cm3": 4.27, "formation_energy_eV_per_atom": -0.525, "band_gap_eV": 0.72, "least_direct_gap_eV": 1.11, "magnetic_order": "antiferromagnetic", "net_spin_moment_μB_per_formula_unit": 0.0, "largest_atomic_spin_moment_μB": 4.09}, "measured": ["Measured at an unlisted temperature: a = 5.224 Å (Wyckoff, Crystal Structures, volume 1, 1963; COD 9008675). The relaxed volume is 5.1% smaller."], "notes_on_the_results": {"notes": ["Relaxed MnS: space group Fm-3m, 2 atoms in the primitive cell, 16.91 Å³ per atom, 4.27 g/cm³", "Neighbours: Mn has 6 S at 2.57 Å [MnS₆ octahedron]. S has 6 Mn at 2.57 Å. The shortest Mn–Mn distance is 3.63 Å.", "DFT ends in this structure both from the starting structure and from a learned potential's guess.", "Formation energy: −0.525 eV per atom, from α-Mn (space group I-43m, taken as ferrimagnetic, unlike the real metal) and orthorhombic S₈ (space group Fddd).", "Magnetism: antiferromagnetic, with no net moment. Spins are opposed in half of the Mn–Mn pairs at 3.63 Å and in all at 5.13 Å. The spins form alternating (111) layers, 3.0 Å apart. The pairs that S bridges at over 140° are Mn–S–Mn at 5.13 Å (180°), all opposed. The moments within atomic spheres, whose radii are about 0.4 of each atom's shortest bond and so grow with it, are Mn ±4.09 μB.", "This is the lowest state found from five collinear starts. On the structure relaxed from parallel spins, rougher runs with fewer k-points give the states these energies in meV per Mn, by the share of Mn–Mn pairs that are opposed: this order (half at 3.60 Å and all at 5.09 Å), −131; 2/3 at 3.60 Å and 1/3 at 5.09 Å, −55; 1/4 at 3.60 Å and half at 5.09 Å, −49; 2/3 at 3.60 Å and none at 5.09 Å, −24; parallel, 0. With each relaxed and with the full k-points, this state lies 132 meV per Mn below parallel spins. In the list, the states at −55, −49, −24 and 0 are metals.", "This order strains the crystal by up to 0.6%, which is averaged out in the structure above.", "Band gap (PBE): 0.72 eV, indirect. The least direct gap is 1.11 eV. That is in the zone of the magnetic cell, which is twice as large as the crystal's primitive cell and folds its bands."]}, "run_times": {"this_calculation": ["VASP, PBE single point, 10 runs (spin-polarised): from 8 s (2 atoms, 5×5×5 k-mesh, light settings) to 61 s (8 atoms, 432 k-points, light settings) on 16 vCPUs, summing to 4.4 min.", "The learned potential PET-OMat, finite-difference Hessian to precondition DFT's relaxation, 4 runs: from 9 s (4 atoms) to 11 s (2 atoms) on 4 vCPUs (AMD EPYC), summing to 41 s.", "VASP, PBE relaxation, 4 runs (spin-polarised): from 29 s (2 atoms, 12×12×12 k-mesh, 2 steps) to 70 s (2 atoms, 15×15×15 k-mesh, 3 steps) on 16 vCPUs, summing to 2.9 min.", "VASP, PBE single point with band energies (4 atoms, 256 k-points, bands at 214 k-points, spin-polarised): 56 s on 16 vCPUs (AMD EPYC).", "Together these used 2.2 vCPU-hours."]}}